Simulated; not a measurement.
{"property": "migration barrier of a dopant or an impurity", "host": "GeO2", "host_structure": "rutile", "guest": "K", "defect": "interstitial K", "charge": 1, "unpaired_electrons": 0, "choice_of_charge": "Only this charge was tried. It needn't be the stable one at a given Fermi level.", "definition": "The highest point of the lowest path that was found on which the guest can travel without end in at least one direction, counted from the defect's lowest form (a form is a relaxed local minimum), at a fixed charge and spin. As for diffusion in equilibrium, the path needn't pass through that form, though a guest that starts there has to get out of it first. The guest may take a host atom's site while that atom stays beside it (within 3.3 Å for the lowest form, unless the path has a lower one, and about 4.7 Å on the way, or 0.3 Å more in the larger cell). It leaves out the energy to form the defect, and any trapping at others.", "method": "Plane-wave PAW DFT in our DFT code, on the host's r²SCAN lattice, with the supercell fixed and all atoms free. Forms were relaxed from many starts and joined by climbing-image elastic bands, in r²SCAN at 420 eV, in 96 sites with one mean-value k-point. The search then went on from its low forms and hops in 288 sites with one mean-value k-point. In all it took 68 relaxations and 38 bands in r²SCAN. r²SCAN's barrier is from single points on the deciding structures, at 520 eV with 2×2×2 k-points. HSE06's adds to each of those the change from r²SCAN to HSE06 in the 96-site cell, where both relaxed the forms and the bands. HSE06 had no search of its own. The barrier has no spin polarisation. Single points at 420 eV, with the searches' k-points, then tested the lowest form and the highest saddle against r²SCAN's triplet and, if that lay under 2.5 eV above, against a start with opposite spins. Warnings about magnetism can come from those. A charged cell has a uniform background, and no correction, which would nearly cancel in a barrier. There is no zero-point, thermal, spin–orbit or added dispersion term.", "known_errors": "Against measured barriers of interstitials, r²SCAN missed 13 in covalent semiconductors, mostly silicon, by 0.11 eV on average (at worst 0.75 too low); 5 of H, Li and He in TiO₂, SnO₂ and In₂O₃ by 0.42 eV on average (at worst 1.15 too low); and 10 loosely measured ones, most in nitrides, by 0.43 eV on average (at worst 1.15 too low). HSE06 did about as well. None was of a halogen or in HfO₂, ZrO₂ or Al₂O₃, and a measured barrier can include trapping or be along a harder direction. The search can miss a lower form or path. A second one, with other random starts and twice the effort, moved 3 of 97 barriers by over 0.1 eV. VASP, on the same structures, came within 0.02 eV of 18 r²SCAN barriers of closed-shell defects in hosts with a gap, on average, and 0.11 at worst.", "migration_barrier_eV": {"r2SCAN": 0.24, "HSE06": 0.21}, "r2SCAN_barrier_is_for_travel": "along [0 0 1]", "directions": {"about": "These are r²SCAN's as relaxed, and those by extent count from form A. Directions and planes are in the conventional cell, and stand for their equivalents, which together may span more dimensions than one path does. All but the lowest had a lighter search, and so are upper bounds.", "r2SCAN_barriers_by_extent_of_travel_eV": {"along [0 0 1]": 0.24, "in all three dimensions": 2.26}}, "path": {"about": "Structures and energies here are r²SCAN's as relaxed, before the final single points, and energies count from form A. A letter stands for all of a form's copies by symmetry, and a hop may be taken either way. Up to five of the lowest forms are listed, with those on the path. Other atoms than those named may lie well off their sites.", "forms": {"A": {"r2SCAN_energy_eV": 0.0, "is": "K between the sites. Nearest to the guest are 4 O at 2.17 Å, 4 O at 2.59 Å and at least 4 Ge at 2.63 Å."}, "B": {"r2SCAN_energy_eV": 0.28, "is": "K between the sites, with a displaced Ge atom 2.8 Å from it. Nearest to the guest are 4 O at 2.10 to 2.36 Å."}}, "hops": [{"hop": 1, "between": ["A", "A"], "largest_moves": "K by 1.4 Å", "r2SCAN_energies_along_it_eV": [0.0, 0.12, 0.24, 0.12, 0.0], "is_the_highest": true}], "a_sequence_of_hops_that_repeats": [1], "at_the_highest_saddle": "Nearest to the guest are 6 O at 2.14 to 2.28 Å and 2 Ge at 2.58 Å."}, "r2SCAN_as_relaxed_by_sites_in_the_supercell_eV": {"96": 0.26, "288": 0.24, "96, for the larger cell's form and saddle": 0.26}, "structures": {"about": "The cells are the host's r²SCAN ones. The atoms are those within 4.5 Å of the guest, in Å from it, as r²SCAN relaxed them. The saddle needn't lie beside the lowest form.", "space_group": "P4_2/mnm (136)", "conventional_cell_ang": [[4.41, 0.0, 0.0], [0.0, 4.41, 0.0], [0.0, 0.0, 2.87]], "supercell_ang": [[8.821, 8.821, 8.609], [8.821, -8.821, -8.609], [-8.821, 8.821, -8.609]], "lowest_form": ["K 0.00 0.00 0.00", "O 1.74 -1.06 0.73", "O -1.74 1.06 0.73", "O -1.06 -1.74 -0.73", "O 1.06 1.74 -0.73", "O -0.83 -1.37 2.04", "O 0.83 1.37 2.04", "O 1.37 -0.83 -2.04", "O -1.37 0.83 -2.04", "Ge -0.10 -2.53 0.71", "Ge 0.10 2.53 0.71", "Ge -2.53 0.10 -0.71", "Ge 2.53 -0.10 -0.71", "Ge -2.31 0.05 2.13", "Ge 2.31 -0.05 2.13", "Ge 0.05 2.31 -2.14", "Ge -0.05 -2.31 -2.14", "O -3.15 -0.88 0.71", "O 0.88 -3.15 -0.72", "O -0.88 3.16 -0.72", "O 3.15 0.88 0.71", "O -1.36 0.86 3.54", "O 1.36 -0.86 3.54", "O -0.86 -1.36 -3.54", "O 0.86 1.36 -3.54", "O 0.84 -3.13 2.15", "O -0.84 3.13 2.15", "O -3.13 -0.84 -2.15", "O 3.13 0.84 -2.15", "O -1.41 -3.73 0.74", "O 3.73 -1.41 -0.74", "O -3.73 1.41 -0.74", "O 1.41 3.73 0.74", "Ge -0.02 -2.19 3.54", "Ge 0.02 2.19 3.54", "Ge -2.19 0.02 -3.54", "Ge 2.19 -0.02 -3.54", "O -3.68 1.36 2.18", "O 3.68 -1.36 2.18", "O -1.35 -3.68 -2.18", "O 1.36 3.68 -2.18"], "highest_saddle": ["K 0.00 0.00 0.00", "O -1.83 1.11 0.00", "O 1.83 -1.11 0.00", "O -0.93 -1.54 -1.40", "O 0.93 1.54 -1.40", "O 0.93 1.54 1.40", "O -0.93 -1.54 1.40", "Ge 0.10 2.57 0.00", "Ge -0.10 -2.57 0.00", "Ge 2.44 -0.08 -1.43", "Ge -2.44 0.08 -1.43", "Ge 2.44 -0.08 1.43", "Ge -2.44 0.08 1.43", "O 1.36 -0.85 -2.78", "O -1.36 0.85 -2.78", "O -1.36 0.85 2.78", "O 1.36 -0.85 2.78", "O 3.15 0.89 0.00", "O -3.15 -0.89 0.00", "O 0.86 -3.16 -1.43", "O -0.86 3.16 -1.43", "O 0.86 -3.16 1.43", "O -0.86 3.16 1.43", "Ge 0.02 2.23 -2.84", "Ge -0.02 -2.23 -2.84", "Ge 0.02 2.23 2.84", "Ge -0.02 -2.23 2.84", "O 1.43 3.73 0.00", "O -1.43 -3.73 0.00", "O 3.73 -1.37 -1.47", "O -3.73 1.37 -1.47", "O 3.73 -1.37 1.47", "O -3.73 1.37 1.47", "O 3.10 0.85 -2.86", "O -3.10 -0.85 -2.86", "O 3.10 0.85 2.86", "O -3.10 -0.85 2.86"]}, "warnings_in_any_run_including_those_set_aside": {"cutoff_below_recommended": "The cutoff of 420 eV is below the recommended 500 eV.", "neb_end_point": "The first end point is at least 0.253 eV higher than another geometry on the same side of the energy maximum, so the barrier from this end point is underestimated.", "lost_moment": "An atom or the cell lost its initial magnetic moment."}, "run_times": ["a first look at one charge, with several r²SCAN relaxations side by side, in our DFT code (97 atoms): 148 s on 16 vCPUs (AMD EPYC).", "a stretch of the search, which is many r²SCAN relaxations and elastic bands, in our DFT code, 2 runs (97 to 289 atoms): 3,693 to 4,327 s each on 16 vCPUs (AMD EPYC).", "r²SCAN single point, in our DFT code, 2 runs (97 atoms): 16 to 23 s each on 16 vCPUs (AMD EPYC).", "r²SCAN single point, at the higher cutoff and on the finer mesh, in our DFT code, 2 runs (289 atoms): 346 to 352 s each on 16 vCPUs (AMD EPYC).", "relaxations in r²SCAN and then in HSE06, in our DFT code (97 atoms): 83 s on 16 vCPUs (AMD EPYC).", "elastic bands in r²SCAN and then in HSE06, with their ends' relaxations, in our DFT code (97 atoms): 336 s on 16 vCPUs (AMD EPYC).", "HSE06 single point, in our DFT code (97 atoms): 56 s on 16 vCPUs (AMD EPYC).", "r²SCAN single points that test a closed shell against spin-polarised states, in our DFT code, 3 runs (97 to 289 atoms): 52 to 381 s each on 16 vCPUs (AMD EPYC)."]}